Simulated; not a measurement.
{"formula": "ZnBr2", "space_group": "I4_1/acd", "property": "point defect", "of": {"defect": "O on Br's site", "site": ["Br", "16d", 0, 0.25, 0.0042]}, "method": {"name": "r²SCAN+rVV10 supercell at one k-point, searched from several starting structures in PBEsol, corrected for its size, and set against HSE06's band edges", "program": "VASP 6.6.1, with our DFT code for the band edges and the permittivity, and pydefect 0.10.1 for the correction", "known_error": "Twenty-four acceptors' levels were 0.26 eV from measured ones on average, and mostly too deep; formation energies were 0.5 eV off for Schottky and Frenkel pairs, nearly all in halides, and a like calculation of neutral oxygen vacancies was 0.8 eV off."}, "notes": ["Br₂ and O₂ are taken as no richer than at 1000 K and 1 bar, and all else is at 0 K.", "The remaining notes are on the crystal's structure and ground state.", "The gap of a halide in r²SCAN+rVV10 is typically 25 to 35% too narrow, by our tests."], "caution": "Some of these results are doubtful; see the notes after them.", "structure": {"origin_choice": 2, "cell": {"a": 11.204, "c": 21.837}, "sites": [["Zn", "32g", 0.1159, 0.1244, 0.3128], ["Br", "16d", 0, 0.25, 0.0042], ["Br", "16e", 0.2429, 0, 0.25], ["Br", "32g", 0.0082, -0.0015, 0.8755]], "relaxed_in": "r²SCAN+rVV10", "starting_structure": "a measured one from the Crystallography Open Database"}, "values": {"host_band_gap_eV": 4.51, "stable_charges": [1, 0, -1], "transition_levels": [{"charges": "+1/0", "above_valence_band_eV": 0.47, "below_conduction_band_eV": 4.04}, {"charges": "0/-1", "above_valence_band_eV": 1.9, "below_conduction_band_eV": 2.62}], "formation_energy_with_fermi_level_at_valence_band_top_eV": {"+2": 2.34, "+1": 2.14, "0": 2.62, "-1": 4.52}, "formation_energy_with_fermi_level_in_mid_gap_eV": 2.26, "growth_for_these_energies": {"favours_the_defect": "most", "chemical_potentials_from_elements_at_0_K_eV": {"O": -2.46, "Br": -1.08}, "in_equilibrium_with": ["Br₂ gas at 1000 K and 1 bar", "solid ZnO from the Materials Project"]}, "unpaired_electrons": {"+1": 0, "0": 1, "-1": 0}, "capture_of_a_carrier": {"charge_before": 0, "captures": "electron", "zero_phonon_line_eV": 2.62, "relaxation_energy_eV": null, "mean_phonon_energy_meV": null, "huang_rhys_factor": null, "classical_barrier_to_nonradiative_capture_eV": null, "emission_peak_if_radiative_eV": null, "emission_width_at_300_K_eV": null}}, "ground_state": {"method": "r²SCAN+rVV10", "program": "our DFT code", "energy_above_hull_meV_per_atom": 0, "magnetic_order": "none"}, "notes_on_the_results": {"notes": ["Charges from +3 to −1 were calculated, in a supercell of 48 atoms whose images lie 11.2 Å apart. There, at one mean-value k-point, away from Γ, VASP relaxed about 31 defect structures with PBEsol, and then, with r²SCAN+rVV10, the best at each charge that the defect held. A relaxation stops, often at its first step in the second functional, once it is predicted to gain under 4 meV more in the first or 8 meV in the second, and that gain is counted. One that runs out of steps may have up to 50 meV left. The size correction (after Kumagai and Oba) uses a static permittivity of 4.9 to 5.4 by axis. Of three sites it is on the one that is lowest at a charge of −1, by 0.02 and 0.03 eV in PBEsol. Its other charges were started only there, and on another site its levels may differ.", "Aligned by the mean electrostatic potential, HSE06's valence-band top lies 0.48 eV below r²SCAN+rVV10's, and its conduction-band bottom 0.29 eV above r²SCAN+rVV10's, whose gap is 3.74 eV with the supercell's settings. Unless it is said below, a deep level stays put while those edges move, so its depth changes by that edge's shift.", "At a charge of −1, it has 2 Zn at 1.82 Å, where Br had 2 Zn at 2.41 Å, and lies 0.3 Å off the site. At a charge of 0, with one unpaired electron and 89% of the atoms' spin on one O, it has 2 Zn at 1.90 Å, where Br had 2 Zn at 2.41 Å, and lies 0.6 Å off the site. At a charge of +1, it has 1 Br at 1.87 Å and 2 Zn at 1.96 Å, where Br had 2 Zn at 2.41 Å, and lies 0.8 Å off the site, and one Br atom has moved 3.0 Å towards the defect's site.", "At a charge of 0 the defect can capture an electron from the conduction-band bottom, which frees 2.62 eV. The energy that the atoms then give to phonons is too sensitive to the small forces that were left on the initial structure, so it isn't given, and nor is what follows from it. Any error in HSE06's gap passes into these energies.", "At a charge of −1 at least one starting structure didn't settle, or rearranged the whole cell, and is left out.", "Where this defect's charge is +3, +2 or +1, an atom has left its site, or a carrier lies some way off, so the defect has no clear centre. The size correction's point charge is then put at whichever of several places, among the defect's parts, makes the correction largest. One point charge describes so extended a defect only roughly, so those energies and their levels are less sure.", "With the Fermi level at the valence-band top, the formation energy is 3.97 eV at a charge of +3. By these runs that charge is never stable, and in a larger cell the defect may not keep it.", "At a charge of +2, where it isn't stable, the last carriers may be the band's own, which only so small a cell holds near the defect. The level (+1/0) lies inside r²SCAN's own valence band, and would leave the gap if it moved with that edge to HSE06's. By this method, the last hole at a charge of +1 is bound hardly more deeply, if at all, than one that traps itself in the perfect crystal, which gains 0.34 eV with its self-interaction avoided. So it may belong or pass to the host, and that charge may not be stable. Only the nearest neighbours are listed, so longer bonds may be left out. HSE06 often makes so wide a gap too narrow, by a few tenths of an eV or, in the widest, by over 2 eV, so levels may lie further from one edge or both than is given, and one just inside the true gap may be missed. The edges' error also passes into the formation energies of charged states, and of those with a shallow or localised carrier.", "At positive charges the search also started with this O bonded to a neighbouring atom. The sites were compared without such starts, which only the reported one had. Where that left a charge with several likely forms, r²SCAN+rVV10 relaxed each, and chose among them. A lower form that none of the starts leads to isn't ruled out.", "Another form of this crystal is 1 meV per atom lower, so this one may be unstable to a distortion that this supercell can't hold."]}, "run_times": {"this_property": ["Our DFT code, r²SCAN single point (48 atoms, 2×2×2 k-mesh): 24 s on 4 vCPUs (AMD EPYC).", "Our DFT code, r²SCAN single point (48 atoms, 32 k-points): 14 s on 16 vCPUs (AMD EPYC).", "Our DFT code, r²SCAN single point with band energies, 3 runs (48 atoms): from 7 s (2×2×2 k-mesh, bands at 3 k-points) to 24 s (2×2×2 k-mesh, bands at 20 k-points) on 16 vCPUs (AMD EPYC), summing to 40 s.", "Our DFT code, HSE06 single point (48 atoms, 9 k-points): 2.9 min on 32 vCPUs (Intel Xeon).", "Our DFT code, r²SCAN DFPT Γ-point phonons, permittivity and Born charges with their ground state (48 atoms, 2×2×2 k-mesh, further k-points of its own for the field's response): 82 s on 16 vCPUs (AMD EPYC).", "pydefect, finite-size charge corrections, 36 runs: 1 to 5 s each on 4 vCPUs, summing to 92 s.", "Its runs, timed or not, include those on the perfect crystal, and any on an element, but not those behind its hull of competing phases."]}}